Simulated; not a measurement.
{"formula": "K2Co2PtO6", "space_group": "C2/m", "property": "magnetic ground state among collinear orders", "method": {"name": "r²SCAN+U (U = 2.3 eV on Co)", "program": "dft", "known_error": "On oxides and halides with a U in our tests, it told rightly whether a magnet has a net moment or is an antiferromagnet in 158 of 184, missed measured ordered moments by 0.3 μB on average, and gave an order to 10 of 11 that really have none. Its competing phases and elements may have used any of our builds. Put on one zero, their energies agreed within 0.13 meV per atom in nine of ten, but about one magnetic run in fifty ended in another state."}, "notes": ["The values leave out spin–orbit coupling.", "In a compound of low-spin Fe, Co or Ni without moments, the gap in r²SCAN+U can be too wide as well as too narrow."], "values": {"magnetic_order": "none", "kind_of_order_is_decided_in_this_method": true, "net_moment_μB_per_formula_unit": 0.0}, "structure": {"cell": {"a": 5.124, "b": 8.883, "c": 6.254, "beta": 105.63}, "sites": [["K", "4g", 0, 0.1662, 0], ["Co", "4h", 0, 0.3338, 0.5], ["Pt", "2c", 0, 0, 0.5], ["O", "4i", 0.2922, 0, 0.3371], ["O", "8j", 0.2257, 0.1724, 0.6619]], "relaxed_in": "r²SCAN+U (U = 2.3 eV on Co)", "starting_structure": "a guess, made by putting other elements into another crystal's structure, and relaxing or resizing it with learned potentials"}, "ground_state": {"method": "r²SCAN+U", "program": "dft", "energy_above_hull_meV_per_atom": 0}, "notes_on_the_results": {"notes": ["This is the lowest state found from six collinear starts. With the two compared states relaxed and with the full k-points, this state lies 472 meV per Co below parallel spins.", "A run that starts from free atoms' orbitals, with high parallel spins, ends instead in another insulating state with moments of 3.0 μB. That lies 163 meV per atom above the lowest state that a search of the orbitals finds, with both on a starting guess that a learned potential had relaxed and DFT hadn't."]}}